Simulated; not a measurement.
{"material": "amorphous SiO₂/largely crystalline HfO₂ with an oxide layer of 75% V and 25% Ta", "family": "dipole layers between amorphous silica and largely crystalline hafnia", "design": {"dopant": "Ta", "codopant": "V", "share": 75}, "added_cations_1e14_per_cm2": {"Ta": 1.81, "V": 5.44}, "method": "Learned potentials made this structure. NEP89 quenched the two films, and PET-MAD relaxed them, and then, with every mass set to 25 u, melted the middle of the stack at 5000 K, held it at 3200 K for 4.5 ps, cooled it to 1400 K in 9 ps and then to 100 K, and relaxed it. r²SCAN at 500 eV (PAW, Γ point, dipole correction) then relaxed it for up to 12 steps, towards 0.12 eV/Å. Atoms tagged 0 stayed where the potentials put them, and those tagged 2 moved as one body. The undoped stacks' and crystalline oxides' values were calculated beforehand in the DFT code, with the same PAW files. A threshold shift is the vacuum step of a blank, which is the same stack with a layer of HfO₂, less this stack's.", "check_against_measurements": "This method missed its check: for six elements, differences between mean shifts were 0.32 V off, where 0.25 was allowed and predicting no change gives 0.44. That supports a large change's direction, and not its size. The other quantities are unchecked. No measured shift was compared for V.", "limits": "There is no silicon channel, gate metal or fixed charge, and the layer was put at the interface by hand. The potentials have no explicit long-range electrostatics. PET-MAD's energies favour large dipoles more than r²SCAN's do, so it probably exaggerates differences between layers. The slab's free faces can set its gap. The melt's height is fixed by an assumed volume for each oxide, which the added thickness mostly repeats.", "note": "This is one small glass. Its step scatters from glass to glass by 0.6 to 1.2 V, depending on the layer, so only the mean of many is a prediction. A state's shares are as the DFT code divides it among the atoms, and another division would give other shares.", "zero_of_the_shifts": "The blank only adds HfO₂ to HfO₂, which should shift nothing, yet its vacuum step lies 0.26 ± 0.05 V from that of the stack with no layer, for an unknown cause. So the zero of these shifts is unsure by about that much, and those from the blank were mostly more negative than the measured ones.", "threshold_shift_of_all_cells_V": {"mean": -0.383, "standard_error": 0.068, "cells": 124, "mean_from_the_stack_with_no_layer": -0.123}, "r2SCAN": {"vacuum_step_hafnia_less_silica_eV": -1.602, "slab_gap_eV": 2.986, "highest_filled_state_shares": {"O": 0.95, "Si": 0.0, "Hf": 0.03, "V": 0.01, "Ta": 0.0}, "lowest_empty_state_shares": {"O": 0.26, "Si": 0.0, "Hf": 0.03, "V": 0.71, "Ta": 0.01}, "threshold_shift_V": 0.018, "largest_force_left_eV_per_angstrom": 0.1, "dopants": {"Ta": {"effective_coordination_number": 4.4, "oxygen_bond_angstrom": 1.911, "share_of_its_oxygens_on_Si": 0.5, "share_of_its_oxygens_on_Hf": 0.12}, "V": {"effective_coordination_number": 3.75, "oxygen_bond_angstrom": 1.721, "share_of_its_oxygens_on_Si": 0.13, "share_of_its_oxygens_on_Hf": 0.61}}, "Si_O_Si_bridges": 43, "oxygens_on_one_Si": 10, "O_O_bonds": 0}, "structure_from_the_learned_potentials": {"cell_angstrom": [10.5, 10.5, 30.0], "elements": "O O Si O O O O Si O O O Si O O O Si O Si Si O O O O O O O Si O Si Si O O O Si O O Si O Si O Si O O O O Si O O Si O Si O O O O Si O O Si O O Si Si O O Si Si O Si Si O O O Hf O Hf O Hf Hf Hf Hf Hf O O O O O Hf O O O O O O O Hf O Hf O Hf O Hf O O Hf O Hf O Hf O O O Hf O O O O Hf O O O O O Hf O Hf Hf O O O Hf O Hf O O O O Hf O Hf O O O O O V O Ta V O O O O O O O O O Ta V V O O O O O O O O V V O", "tags": "0111011001111001111101001101100101010000011001100000110001111011000011011112221212222212111212112221222111221211112221221212112112111111222221211111111111111111111111111111", "positions_angstrom": [[8.967, 6.445, 8.286], [6.719, 9.618, 12.993], [0.258, 3.948, 11.402], [5.035, 6.888, 9.752], [9.405, 0.626, 8.172], [6.877, 4.956, 10.939], [10.349, 2.723, 12.402], [9.169, 3.607, 6.417], [5.308, 5.463, 5.459], [6.035, 2.213, 17.745], [10.314, 5.177, 14.698], [10.275, 6.098, 13.319], [6.278, 6.977, 12.318], [7.286, 8.563, 8.05], [1.901, 3.538, 7.699], [1.938, 10.374, 10.855], [8.31, 0.106, 10.722], [2.021, 4.348, 9.092], [9.564, 10.416, 9.652], [2.667, 9.507, 9.703], [4.008, 9.13, 7.539], [3.608, 4.722, 9.233], [6.119, 5.39, 7.891], [0.86, 5.498, 8.96], [4.342, 8.316, 11.838], [3.288, 7.635, 13.948], [3.455, 10.267, 8.534], [9.542, 4.577, 10.442], [4.904, 6.894, 11.364], [6.698, 5.622, 6.339], [3.082, 10.198, 5.377], [0.467, 0.387, 10.347], [2.336, 0.606, 7.711], [1.127, 4.319, 15.335], [7.866, 4.524, 5.992], [3.039, 1.079, 11.168], [9.377, 0.523, 6.546], [7.292, 7.122, 5.984], [1.704, 3.716, 6.097], [3.676, 7.601, 5.244], [1.979, 0.696, 6.116], [1.745, 9.354, 12.071], [8.76, 6.178, 12.726], [3.804, 6.419, 7.423], [4.608, 0.813, 9.057], [5.55, 4.249, 11.626], [5.712, 0.412, 11.183], [8.884, 2.026, 6.093], [8.414, 7.812, 8.961], [9.402, 3.874, 8.002], [4.685, 5.792, 8.614], [0.396, 0.261, 5.968], [1.515, 3.54, 10.422], [1.524, 0.613, 13.88], [2.661, 4.949, 5.534], [9.754, 5.168, 8.907], [0.123, 4.007, 5.735], [5.7, 5.238, 16.27], [7.154, 0.271, 11.887], [3.053, 7.29, 17.644], [7.938, 7.324, 10.428], [7.172, 8.71, 6.416], [6.257, 2.428, 13.612], [5.03, 2.926, 10.825], [8.358, 9.813, 6.047], [4.127, 9.036, 5.922], [3.829, 6.07, 5.84], [2.122, 2.226, 5.54], [7.591, 6.288, 11.611], [4.572, 1.368, 10.604], [5.762, 9.239, 5.75], [9.63, 8.834, 9.262], [0.331, 1.682, 20.572], [7.464, 3.234, 18.971], [5.783, 7.854, 15.097], [3.815, 9.438, 23.222], [0.314, 5.557, 24.702], [2.062, 1.602, 24.325], [9.084, 0.675, 20.541], [7.311, 4.194, 23.232], [5.538, 5.428, 20.582], [2.064, 6.854, 24.33], [9.054, 5.605, 22.75], [7.316, 8.002, 24.756], [9.051, 0.354, 22.739], [0.313, 8.0, 24.752], [0.23, 9.655, 20.997], [0.313, 4.191, 23.227], [5.54, 9.515, 19.318], [1.793, 3.186, 14.427], [7.316, 9.694, 21.159], [5.566, 8.324, 22.941], [2.426, 1.205, 16.487], [2.062, 5.604, 22.746], [7.431, 4.299, 21.06], [9.308, 5.1, 17.0], [7.311, 2.749, 24.754], [7.313, 9.44, 23.222], [9.06, 3.078, 22.938], [8.966, 5.688, 20.673], [9.062, 8.324, 22.938], [0.312, 9.439, 23.223], [7.308, 0.307, 24.696], [3.902, 10.084, 14.177], [3.682, 8.552, 19.264], [8.861, 9.748, 19.145], [9.059, 1.604, 24.324], [5.561, 3.078, 22.94], [2.054, 0.708, 20.7], [5.564, 5.606, 22.748], [4.751, 1.876, 13.445], [9.927, 1.578, 15.441], [2.216, 5.686, 20.602], [7.774, 3.867, 16.954], [3.815, 0.304, 24.695], [2.065, 3.075, 22.935], [0.313, 2.748, 24.747], [7.331, 8.428, 19.52], [5.56, 0.355, 22.736], [3.814, 7.999, 24.752], [9.255, 7.358, 19.604], [2.063, 8.325, 22.938], [9.008, 4.674, 18.95], [5.565, 6.853, 24.335], [7.071, 6.837, 20.685], [3.182, 1.709, 14.617], [5.561, 1.6, 24.325], [8.155, 10.393, 16.556], [3.786, 4.47, 21.156], [0.305, 0.307, 24.695], [5.472, 0.532, 20.655], [3.812, 1.592, 20.396], [0.204, 8.682, 19.166], [1.708, 7.542, 19.963], [5.898, 4.46, 18.953], [6.385, 7.439, 17.91], [7.31, 5.558, 24.712], [9.062, 6.855, 24.334], [3.81, 2.747, 24.754], [3.813, 4.191, 23.229], [2.06, 0.352, 22.742], [0.347, 4.948, 21.068], [3.813, 5.557, 24.704], [3.701, 9.616, 21.105], [0.232, 10.087, 17.507], [1.948, 6.081, 17.403], [9.593, 0.182, 13.213], [1.888, 8.77, 13.871], [6.438, 6.754, 16.337], [1.706, 9.156, 15.739], [0.698, 5.254, 12.292], [8.097, 6.503, 16.084], [4.338, 2.961, 15.865], [4.372, 5.392, 11.74], [2.249, 5.422, 15.791], [7.192, 1.655, 20.343], [0.431, 7.535, 13.678], [4.168, 6.833, 20.165], [5.081, 8.773, 13.596], [5.9, 3.268, 16.449], [10.443, 1.404, 13.73], [3.762, 9.621, 17.356], [0.334, 6.738, 17.513], [2.056, 9.962, 19.04], [2.175, 4.994, 18.698], [9.0, 1.752, 18.401], [7.366, 1.66, 12.712], [6.121, 3.959, 13.11], [6.75, 2.423, 15.146], [2.216, 10.165, 17.067], [9.412, 0.743, 16.985], [0.368, 3.908, 16.703]]}, "structure_after_r2SCAN": {"cell_angstrom": [10.5, 10.5, 30.0], "elements": "O O Si O O O O Si O O O Si O O O Si O Si Si O O O O O O O Si O Si Si O O O Si O O Si O Si O Si O O O O Si O O Si O Si O O O O Si O O Si O O Si Si O O Si Si O Si Si O O O Hf O Hf O Hf Hf Hf Hf Hf O O O O O Hf O O O O O O O Hf O Hf O Hf O Hf O O Hf O Hf O Hf O O O Hf O O O O Hf O O O O O Hf O Hf Hf O O O Hf O Hf O O O O Hf O Hf O O O O O V O Ta V O O O O O O O O O Ta V V O O O O O O O O V V O", "tags": "0111011001111001111101001101100101010000011001100000110001111011000011011112221212222212111212112221222111221211112221221212112112111111222221211111111111111111111111111111", "positions_angstrom": [[8.967, 6.445, 8.286], [6.713, 9.63, 12.989], [0.268, 3.964, 11.402], [5.036, 6.888, 9.754], [9.405, 0.626, 8.172], [6.888, 4.96, 10.937], [10.37, 2.749, 12.417], [9.169, 3.607, 6.417], [5.308, 5.463, 5.459], [6.032, 2.231, 17.745], [10.332, 5.19, 14.703], [10.287, 6.106, 13.321], [6.293, 6.975, 12.318], [7.286, 8.563, 8.05], [1.901, 3.538, 7.699], [1.949, 10.387, 10.857], [8.321, 0.103, 10.724], [2.02, 4.35, 9.089], [9.569, 10.413, 9.648], [2.676, 9.51, 9.712], [4.008, 9.13, 7.539], [3.605, 4.727, 9.234], [6.119, 5.39, 7.891], [0.86, 5.498, 8.96], [4.349, 8.314, 11.851], [3.276, 7.664, 13.968], [3.455, 10.267, 8.534], [9.547, 4.581, 10.444], [4.916, 6.896, 11.367], [6.698, 5.622, 6.339], [3.082, 10.198, 5.377], [0.472, 0.376, 10.346], [2.336, 0.606, 7.711], [1.124, 4.331, 15.364], [7.866, 4.524, 5.992], [3.049, 1.095, 11.166], [9.377, 0.523, 6.546], [7.292, 7.122, 5.984], [1.704, 3.716, 6.097], [3.676, 7.601, 5.244], [1.979, 0.696, 6.116], [1.78, 9.396, 12.1], [8.772, 6.174, 12.727], [3.804, 6.419, 7.423], [4.608, 0.813, 9.057], [5.564, 4.251, 11.624], [5.729, 0.43, 11.169], [8.884, 2.026, 6.093], [8.414, 7.812, 8.961], [9.402, 3.874, 8.002], [4.685, 5.792, 8.614], [0.396, 0.261, 5.968], [1.519, 3.544, 10.423], [1.525, 0.634, 13.908], [2.661, 4.949, 5.534], [9.754, 5.168, 8.907], [0.123, 4.007, 5.735], [5.725, 5.276, 16.265], [7.162, 0.275, 11.883], [3.043, 7.296, 17.686], [7.944, 7.33, 10.431], [7.172, 8.71, 6.416], [6.274, 2.43, 13.612], [5.041, 2.936, 10.818], [8.358, 9.813, 6.047], [4.127, 9.036, 5.922], [3.829, 6.07, 5.84], [2.122, 2.226, 5.54], [7.603, 6.29, 11.61], [4.582, 1.378, 10.596], [5.762, 9.239, 5.75], [9.632, 8.832, 9.26], [0.289, 1.702, 20.613], [7.431, 3.275, 18.991], [5.804, 7.887, 15.109], [3.769, 9.488, 23.256], [0.267, 5.607, 24.736], [2.016, 1.651, 24.359], [9.043, 0.702, 20.577], [7.264, 4.244, 23.266], [5.492, 5.454, 20.603], [2.017, 6.904, 24.364], [9.007, 5.654, 22.784], [7.269, 8.052, 24.791], [9.005, 0.403, 22.773], [0.267, 8.05, 24.786], [0.196, 9.686, 21.03], [0.266, 4.241, 23.261], [5.511, 9.521, 19.364], [1.79, 3.195, 14.462], [7.286, 9.732, 21.191], [5.52, 8.374, 22.975], [2.447, 1.228, 16.498], [2.016, 5.653, 22.78], [7.389, 4.331, 21.09], [9.3, 5.127, 17.011], [7.264, 2.799, 24.788], [7.266, 9.49, 23.256], [9.013, 3.128, 22.972], [8.919, 5.716, 20.702], [9.016, 8.374, 22.972], [0.266, 9.489, 23.257], [7.261, 0.357, 24.73], [3.905, 10.11, 14.205], [3.647, 8.582, 19.305], [8.831, 9.783, 19.168], [9.012, 1.653, 24.358], [5.515, 3.127, 22.974], [2.016, 0.732, 20.73], [5.518, 5.656, 22.782], [4.775, 1.869, 13.455], [9.938, 1.627, 15.455], [2.164, 5.718, 20.634], [7.764, 3.898, 16.97], [3.768, 0.354, 24.729], [2.018, 3.124, 22.969], [0.267, 2.797, 24.781], [7.309, 8.452, 19.555], [5.514, 0.404, 22.77], [3.767, 8.048, 24.786], [9.238, 7.399, 19.68], [2.017, 8.374, 22.972], [8.96, 4.733, 18.965], [5.518, 6.903, 24.369], [7.028, 6.862, 20.706], [3.201, 1.73, 14.634], [5.515, 1.65, 24.359], [8.15, 10.449, 16.565], [3.74, 4.513, 21.191], [0.259, 0.356, 24.729], [5.441, 0.557, 20.685], [3.777, 1.606, 20.426], [0.17, 8.722, 19.199], [1.672, 7.574, 19.999], [5.86, 4.485, 18.971], [6.466, 7.465, 17.902], [7.264, 5.607, 24.746], [9.016, 6.904, 24.368], [3.764, 2.796, 24.788], [3.767, 4.24, 23.263], [2.014, 0.401, 22.776], [0.301, 4.969, 21.106], [3.767, 5.606, 24.738], [3.659, 9.649, 21.14], [0.212, 10.144, 17.532], [1.927, 6.098, 17.451], [9.608, 0.212, 13.225], [1.873, 8.794, 13.894], [6.472, 6.782, 16.325], [1.695, 9.18, 15.768], [0.71, 5.275, 12.285], [8.122, 6.502, 16.03], [4.358, 3.0, 15.847], [4.391, 5.393, 11.746], [2.24, 5.434, 15.841], [7.15, 1.686, 20.36], [0.422, 7.55, 13.686], [4.13, 6.856, 20.178], [5.071, 8.79, 13.606], [5.919, 3.29, 16.451], [10.456, 1.437, 13.744], [3.734, 9.641, 17.411], [0.307, 6.756, 17.545], [2.021, 9.986, 19.062], [2.144, 4.999, 18.741], [8.974, 1.792, 18.414], [7.383, 1.663, 12.712], [6.139, 3.957, 13.105], [6.772, 2.441, 15.148], [2.193, 10.198, 17.093], [9.403, 0.802, 16.998], [0.354, 3.928, 16.729]]}, "run_times": ["melt and quench of 2 cells with the learned potential PET-MAD, 64 runs (172 atoms): 4,335 to 5,712 s each on 4 vCPUs (AMD EPYC).", "r²SCAN relaxation, 128 runs (172 atoms): 114 to 1,247 s each on 16 vCPUs (AMD EPYC, Intel Xeon).", "HSE06 single point, 4 runs (172 atoms): 740 to 2,369 s each on 16 vCPUs (AMD EPYC, Intel Xeon)."]}